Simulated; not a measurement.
{"formula": "CrNi6Ga", "space_group": "P4/mmm", "property": "Bader charges", "method": {"name": "r²SCAN, with Bader's analysis of the density", "program": "our DFT code", "known_error": "In our tests on over 100 crystals, our DFT code's and VASP's mean charges of an element differed by 0.01 e in the median, and by about 0.3 e at most, in perchlorates, where our DFT code's match a calculation with all the electrons."}, "notes": ["Sites are numbered by element in the order of the structure's list, and are given only where an element's atoms differ by 0.05 e or more.", "A Bader charge is not an oxidation state: in a salt it's usually smaller, and in an alloy it also counts how the atoms share the space.", "Our own script averages the atoms' charges, and gives any maximum of the density on a bond between two like atoms of a non-metal or metalloid to those atoms.", "Electrons between the atoms, as in an electride, count as an atom's unless the density has a maximum there.", "The remaining notes are on the crystal's structure and ground state.", "r²SCAN puts the magnetic metals Cr, Fe and Co too low in energy beside many of their compounds, so one that has been made can seem unstable, most of all where that element is among its competing phases.", "r²SCAN can give a metal moments that are too large, or that the real one lacks, and can choose the wrong order."], "values": {"mean_charges_e": {"Cr": 0.87, "Ni": -0.22, "Ga": 0.43}, "charges_of_unlike_sites_e": {"Ni1": -0.26, "Ni2": -0.15, "Ni3": -0.22}, "mean_basin_volumes_Å3": {"Cr": 9.6, "Ni": 11.2, "Ga": 11.0}}, "structure": {"cell": {"a": 3.534, "c": 7.028}, "sites": [["Cr", "1a", 0, 0, 0], ["Ni", "1c", 0.5, 0.5, 0], ["Ni", "1d", 0.5, 0.5, 0.5], ["Ni", "4i", 0, 0.5, 0.2476], ["Ga", "1b", 0, 0, 0.5]], "relaxed_in": "r²SCAN", "starting_structure": "a calculated one, made by putting other elements into a structure from the Materials Project or the Crystallography Open Database and relaxing it with the learned potential PET-OMat"}, "ground_state": {"method": "r²SCAN", "program": "our DFT code", "energy_above_hull_meV_per_atom": 9, "magnetic_order": "ferromagnetic"}, "run_times": {"this_property": ["Our DFT code, r²SCAN single point with Bader charges (8 atoms, 1,024 k-points, spin-polarised): 89 s on 4 vCPUs (AMD EPYC)."]}}